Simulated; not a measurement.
{"formula": "Y3Sc2Rh3", "space_group": "Cmcm", "property": "relaxed structure and formation energy", "method": {"name": "r²SCAN", "program": "dft", "known_error": "On alloys and other crystals with few anions or none in our tests, it missed measured formation enthalpies by 0.05 eV per atom and volumes by 1.5% on average. Its competing phases and elements may have used any of our builds. Put on one zero, their energies agreed within 0.13 meV per atom in nine of ten, but about one magnetic run in fifty ended in another state."}, "notes": ["A learned potential took the relaxation's first steps, and DFT finished it. No distortion of lower symmetry was looked for, except any that an order of spins or orbitals brings, so the crystal may be unstable against one.", "The hull is built from a list of measured and predicted phases of these elements, in the same method. Most of those were relaxed by a learned potential and then loosely by DFT, which in a few left the potential's cell as it was.", "In our tests the cohesive energies of 22 transition metals missed by 0.4 eV per atom on average, and a compound carries its elements' errors in proportion.", "The states at the Fermi level are averaged over about 0.1 eV.", "A label such as Y1 counts that element's sites, in the structure's order.", "The formation energy is relative to hcp Y (ferromagnetic in r²SCAN, unlike the real metal; the moments lower that metal by about 40 meV per Y atom), hcp Sc (ferromagnetic in r²SCAN, unlike the real metal; the moments lower that metal by about 40 meV per Sc atom) and fcc Rh.", "Our list of phases has no other structure of this formula, so none was compared."], "values": {"formation_energy_eV_per_atom": -0.768, "energy_above_hull_meV_per_atom": 29, "cohesive_energy_eV_per_atom": 5.36, "band_gap_eV": 0.0, "states_at_fermi_level_per_eV_per_atom": 0.65, "unenhanced_sommerfeld_coefficient_mJ_per_K2_per_mol_of_atoms": 1.54, "density_g_per_cm3": 6.24, "volume_Å3_per_atom": 22.12, "magnetic_order": "none", "dimensions_of_bonding": 3, "is_polar": false, "nearest_neighbours_Å": {"Sc–Rh": 2.61, "Y–Rh": 2.92}, "neighbours": {"Y1": "4 Rh (2 at 2.92 and 2 at 3.07 Å), 4 Sc at 3.27 Å and 6 Y (4 at 3.82 and 2 at 3.89 Å)", "Y2": "6 Rh (2 at 2.96, 2 at 3.05 and 2 at 3.19 Å), 4 Sc (2 at 3.37, 1 at 3.49 and 1 at 3.64 Å) and 5 Y at 3.70 to 3.89 Å", "Sc": "4 Rh (2 at 2.61, 1 at 2.69 and 1 at 2.78 Å), 2 Sc at 3.09 Å and 6 Y at 3.27 to 3.64 Å", "Rh1": "2 Sc at 2.78 Å and 6 Y (2 at 2.92 and 4 at 3.05 Å)", "Rh2": "3 Sc (2 at 2.61 and 1 at 2.69 Å), 1 Rh at 2.80 Å and 5 Y (2 at 2.96, 1 at 3.07 and 2 at 3.19 Å)"}, "lowest_mixture_of_other_formulas": [{"formula": "ScRh", "space_group": "Pm-3m", "share_of_atoms": 0.5, "formation_energy_eV_per_atom": -1.075, "structure_is_from": "the Materials Project"}, {"formula": "Y3Rh", "space_group": "Pnma", "share_of_atoms": 0.5, "formation_energy_eV_per_atom": -0.52, "structure_is_from": "the Materials Project"}], "energy_above_that_mixture_meV_per_atom": 29}, "structure": {"cell": {"a": 4.04, "b": 12.151, "c": 14.422}, "sites": [["Y", "4c", 0, 0.1679, 0.25], ["Y", "8f", 0, 0.4494, 0.121], ["Sc", "8f", 0, 0.2676, 0.5799], ["Rh", "4c", 0, 0.841, 0.25], ["Rh", "8f", 0, 0.1024, 0.0447]], "relaxed_in": "r²SCAN", "before_relaxation": {"source": "a calculated one from the Alexandria database", "space_group": "Cmcm", "cell": {"a": 4.06, "b": 12.192, "c": 14.434}, "sites": [["Y", "4c", 0, 0.1651, 0.25], ["Y", "8f", 0, 0.4485, 0.1213], ["Sc", "8f", 0, 0.2679, 0.5804], ["Rh", "4c", 0, 0.8405, 0.25], ["Rh", "8f", 0, 0.1023, 0.045]]}}, "notes_on_the_results": {"notes": ["The relaxed crystal is itself among the listed phases, one from Alexandria.", "No lower state came from starting with parallel or opposed spins."]}, "run_times": {"relaxation_and_ground_state": ["The learned potential PET-MAD, first guess at the structure, which DFT may not use (16 atoms): 13 s on 4 vCPUs (Intel Xeon).", "r²SCAN single point, 2 runs (16 atoms): 15 s (96 k-points, light settings) and 36 s (24 k-points, spin-polarised) on 4 vCPUs (AMD EPYC).", "r²SCAN single point, 9 runs: from 14 s (16 atoms, 96 k-points, spin-polarised, light settings) to 49 s (32 atoms, 48 k-points, spin-polarised, light settings) on 16 vCPUs (AMD EPYC), summing to 4.2 min.", "r²SCAN relaxation (16 atoms, 180 k-points, 7 steps): 28 s on 16 vCPUs (AMD EPYC).", "r²SCAN single point with band energies (16 atoms, 180 k-points, bands at 130 k-points): 26 s on 16 vCPUs (AMD EPYC).", "Together these used 86 vCPU-minutes."]}}